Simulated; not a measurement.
{"formula": "CoI2", "space_group": "P-3m1", "property": "an error bar on a formation energy", "method": {"name": "BEEF-vdW's ensemble, starting from the crystal as relaxed in r²SCAN+U+rVV10 (U = 2.3 eV on Co)", "program": "VASP 6.6.1", "settings": {"compare": "elements"}, "run_in": "BEEF-vdW", "as_run": ["Energies in BEEF-vdW, by VASP. Each spread is one standard deviation over its ensemble of functionals, with the structures and densities held.", "The crystal was relaxed again in BEEF-vdW, from its ground state's magnetic order, and its volume grew by 8.7%."], "by_quantity": ["formation energy: BEEF-vdW, with its ensemble's spread"], "in_general": "The crystal, its elements and competing phases are relaxed in BEEF-vdW, a trained functional with an ensemble of variants (Wellendorff et al., 2012). Of our 124 nonmagnetic compounds, 65% had a measured enthalpy within one spread. BEEF-vdW's formation enthalpies were 0.18 eV per atom too shallow for insulators, 0.12 for carbides, nitrides and borides, and about right for intermetallics. The spread misses errors that all variants share, as in NiO. VASP gives the energies, their parts, forces and stresses, and ASE makes the ensemble's members from the parts. Our own scripts step the structures to their minima, take differences between phases, and work out the members' spread and shares."}, "notes": ["Energies in BEEF-vdW, by VASP. Each spread is one standard deviation over its ensemble of functionals, with the structures and densities held.", "It wasn't set against any competing phase.", "BEEF-vdW is run without the Hubbard U that the ground state had on Co, so a partly filled shell's gap may shrink or close.", "All the ensemble's functionals are GGAs, so its spread leaves out what a U or exact exchange would do to d or f electrons with moments. Our 124 test compounds had no moments."], "caution": "Some of these results are doubtful; see the notes after them.", "values": {"formation_energy_in_BEEF-vdW_in_eV_per_atom": "-0.04 (relaxed again to a volume 9% larger than its ground state's)", "spread_of_the_formation_energy_over_BEEF-vdW's_ensemble_in_eV_per_atom": "0.098 (relaxed again to a volume 9% larger than its ground state's)"}, "structure": {"cell": {"a": 4.039, "c": 6.642}, "sites": [["Co", "1a", 0, 0, 0], ["I", "2d", "1/3", "2/3", 0.2357]], "relaxed_in": "r²SCAN+U+rVV10 (U = 2.3 eV on Co)", "starting_structure": "a calculated one from the Materials Project"}, "notes_on_the_results": {"notes": ["The crystal was relaxed again in BEEF-vdW, from its ground state's magnetic order, and its volume grew by 8.7%.", "Formation energy: −0.040 eV per atom, with a spread of 0.098, from ferromagnetic hcp Co (space group P6_3/mmc) and solid I₂ (space group Cmce).", "In BEEF-vdW the crystal relaxed again to a volume 9% larger than its ground state's. So a difference from a value for the ground state's structure may be partly the structure's."], "on_the_method": {"uncertainty_of_the_calculation": {"formation energy": "0.1 eV per atom"}}}, "run_times": {"this_calculation": ["VASP, BEEF-vdW single point, 2 runs (6 atoms, spin-polarised): 37 s (36 k-points, light settings) and 2.0 min (256 k-points) on 16 vCPUs (AMD EPYC).", "The learned potential PET-OMat, finite-difference Hessian to precondition DFT's relaxation, 2 runs (6 atoms): 7 to 9 s each on 4 vCPUs (AMD EPYC).", "VASP, BEEF-vdW relaxation, 2 runs (6 atoms, spin-polarised): 4.8 min (144 k-points, 3 steps) and 6.4 min (72 k-points, 5 steps) on 16 vCPUs.", "VASP, BEEF-vdW single point with its error ensemble, 3 runs: from 27 s (4 atoms, 108 k-points) to 96 s (6 atoms, 144 k-points, spin-polarised) on 16 vCPUs, summing to 3.1 min.", "Together these used 4.5 vCPU-hours."]}}